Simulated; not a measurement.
{"formula": "Sb2S3", "space_group": "Pnma", "property": "self-trapping of a carrier as a small polaron", "of": {"carrier": "hole"}, "method": {"name": "r²SCAN+rVV10 supercell at one k-point, searched from several distortions in PBEsol, with the carrier's self-interaction avoided by taking its energy from an orbital of the distorted, neutral cell and its forces from a run with a twentieth of it", "program": "VASP 6.6.1, with our DFT code for the permittivities", "known_error": "In 34 cases in oxides and halides, of which only three were free holes, it agreed with measurement on whether a carrier traps itself."}, "notes": ["Only a few of the crystal's bonds and sites were distorted, so a trap elsewhere isn't ruled out.", "The values leave out spin–orbit coupling.", "The remaining notes are on the crystal's structure and ground state.", "The gap in r²SCAN+rVV10 is typically 20 to 30% too narrow, by our tests."], "caution": "The crystal's structure or ground state is in some doubt; see the notes after the results.", "structure": {"cell": {"a": 11.472, "b": 3.841, "c": 11.215}, "sites": [["Sb", "4c", 0.029, 0.25, 0.1734], ["Sb", "4c", 0.3525, 0.25, 0.9652], ["S", "4c", 0.0496, 0.25, 0.6224], ["S", "4c", 0.2048, 0.25, 0.3092], ["S", "4c", 0.376, 0.25, 0.5607]], "relaxed_in": "r²SCAN+rVV10", "starting_structure": "a measured one from the Crystallography Open Database"}, "values": {"trapping_energy_eV": 0.0}, "ground_state": {"method": "r²SCAN+rVV10", "program": "our DFT code", "energy_above_hull_meV_per_atom": 0, "magnetic_order": "none"}, "notes_on_the_results": {"notes": ["The supercell has 60 atoms, and its images lie 11.2 Å apart. In that cell, at one mean-value k-point, away from Γ, VASP relaxed six starting distortions with PBEsol, in which none bound the hole, and then the likeliest of them with r²SCAN+rVV10. In r²SCAN+rVV10, at that k-point, the undistorted cell's highest filled orbital is 73% on S and 27% on Sb, counting only what lies within spheres about the atoms.", "No self-trapped hole was found. From the likeliest starting structure it spread too far to count as localised in both functionals, even when the forces that it exerts on the atoms were artificially increased. So the trapping energy is given as 0. A large polaron, wider than the cell, isn't ruled out.", "A starting distortion around a single atom was calculated for S and Sb. A lower state may have been missed, since the starting structures covered two of the three sites of S.", "The remaining notes are on the crystal's structure and ground state.", "Only estimates put some other structures of this formula higher, so one may still be lower. They rest partly on a stored DFT result in ABINIT's r²SCAN, shifted by a fit to the scale of our DFT code's r²SCAN+rVV10, and partly on a structure that a learned potential relaxed, and DFT didn't."]}, "run_times": {"this_property": ["Our DFT code, r²SCAN single point, 2 runs (20 atoms): 10 s (20 k-points) and 14 s (90 k-points) on 4 vCPUs.", "Our DFT code, r²SCAN single point with band energies, 5 runs (20 atoms, 20 k-points): from 15 s (bands at 8 k-points) to 35 s (bands at 16 k-points) on 4 vCPUs, summing to 1.9 min.", "Our DFT code, r²SCAN DFPT Γ-point phonons, permittivity and Born charges with their ground state (20 atoms, 32 k-points, further k-points of its own for the field's response): 2.3 min on 16 vCPUs (AMD EPYC).", "Our DFT code, r²SCAN DFPT Γ-point phonons with their ground state (20 atoms, 126 k-points): 2.0 min on 16 vCPUs (AMD EPYC)."]}}